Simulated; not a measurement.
{"title": "HCl breaking the Si–Si chain bond of (*Si)(*SiH)SiCl₂, on Si(110), with one H on each top Si atom (after 1 HCl)", "sort": "cleavage of a chain bond", "process": "chemical etching, by neutral molecules or atoms in a vacuum, with no ions, light or solvent", "equation": "(*Si)(*SiH)SiCl₂ + HCl(g) → (*Si)SiCl₃ + *SiH₂", "notation": "A star marks an atom that is bound to the rest of the solid, a dot a dangling bond, and (g) one molecule or atom in the gas.", "surface": "Si(110), with one H on each top Si atom. On the reacting Si atom, Cl took the place of H. The surface had already been through (*Si)(*SiH)₂SiCl + HCl(g) → (*Si)(*SiH)SiCl₂ + *SiH₂. Each earlier step gave the lowest such product that a search found, whatever its barrier.", "molecules": ["HCl, hydrogen chloride"], "series": [{"series": "A molecule breaks one of a surface atom's bonds (the proton's relay: none; the surface: Si(110), with one H on each top Si atom; the site: 1; the bond: to *SiH (a chain bond); the atom's end groups: Cl₂; the atom's bonds to the solid: 2; the earlier steps: 1 × HCl)", "what_changes": "the etchant", "here": "HCl"}, {"series": "A molecule breaks one of a surface atom's bonds (the etchant: HCl; the proton's relay: none; the surface: Si(110), with one H on each top Si atom; the site: 1; the atom's end groups: Cl₂; the atom's bonds to the solid: 2; the earlier steps: 1 × HCl; the kind of bond: one to the solid)", "what_changes": "the bond", "here": "to *SiH (a chain bond)"}, {"series": "A molecule breaks one of a surface atom's bonds (the etchant: HCl; the proton's relay: none; the atom's end groups: Cl₂; the atom's bonds to the solid: 2; the earlier steps: 1 × HCl; the kind of bond: one to the solid)", "what_changes": "the surface and its site, and where an atom has unlike bonds the one that breaks", "here": "Si(110), with one H on each top Si atom; site 1; (*Si)(*SiH)SiCl₂; bond to *SiH (a chain bond)"}, {"series": "A molecule breaks one of a surface atom's bonds (the etchant: HCl; the proton's relay: none; the surface: Si(110), with one H on each top Si atom; the site: 1; the atom's end groups at first: Cl; the kind of bond: one to the solid; the earlier steps' gas: HCl)", "what_changes": "the number of earlier steps on that atom, and where an atom has unlike bonds the one that breaks", "here": "1, (*Si)(*SiH)SiCl₂, bond to *SiH (a chain bond)"}, {"series": "A molecule breaks one of a surface atom's bonds (the etchant: HX; the proton's relay: none; the surface: Si(110), with one H on each top Si atom; the site: 1; the bond: to *SiH (a chain bond); the atom's end groups: X₂; the atom's bonds to the solid: 2; the earlier steps: 1 × HX)", "what_changes": "the halogen X", "here": "Cl"}], "method": {"slab": "The slab was cut from the bulk crystal, with 5 atomic layers and an H-capped back. The lowest layer and its H are held. For this record DFT relaxed all but the 24 held atoms of the slab's 86 (Si₆₀H₂₄Cl₂), in a periodic cell of 11.53 by 10.87 Å at 90° (1.25 nm²) that is 27.5 Å high. The cell's sides and the held atoms' places were set beforehand, with our DFT code, another plane-wave PAW code.", "dft": "Plane-wave PAW DFT in VASP 6.6.1, with a cutoff of 500 eV, a 2×2 mesh of k-points shifted from Γ by 0.5 and 0.5 of a step, Gaussian smearing of 0.01 eV and a dipole correction. Each gas is one molecule in a box, at the same cutoff. The PAW datasets are VASP's Cl_h, H_GW and Si, whose projectors are applied in real space on slabs. Structures were converged on r²SCAN+rVV10's own forces, to 0.03 eV/Å unless a doubt says otherwise, by our optimiser, in which a learned potential only chooses the next point. Each energy is then a single point from a fresh start, with its total moment held at a whole number. Where a closed shell on a slab had orbitals that polarise easily, or a narrow gap, a start with opposed moments was tried too, and a triplet if that won, if the gap was narrow or, in r²SCAN+rVV10, if one atom had filled and empty levels close together. A molecule with a small gap was tried at other total moments. Other methods began from r²SCAN+rVV10's moments, and on a slab kept an open shell's total. The lowest state is given, and that search can miss a lower one. The values in HSE06-D3(BJ), rev-vdW-DF2 and RPBE are such single points on r²SCAN+rVV10's structures, and not those methods' own minima or saddles. RPBE has no dispersion term, so can put a state that dispersion binds, as it does a large adsorbed molecule, far too high. Short launches in RPBE start each run, seed its spins, and print the charges of r²SCAN+rVV10's orbitals, which they then hold still. Their energies and forces, of which VASP can warn, aren't used. HSE06's exact exchange is on VASP's coarser grid (PRECFOCK = Fast), which by an estimate puts about 1% of such cases off by 0.02 to 0.05 eV, or over 10% of a small value.", "search": "Paths were searched with the potential PET-MAD (PET-MAD-S 1.6, learned from r²SCAN without spin), with D3(BJ) added. From 1 choice of reacting atoms it relaxed 97 poses with the bonds half made, tried to climb from 3 of them to saddles, and drove the bonds from 26 other starts, and found 7 paths, repeats included. 2 of the lowest paths were then tried in DFT. The record gives one that runs downhill from the gas if there is one, and otherwise the lowest, preferring those without side reactions. Each saddle has a negative curvature in DFT, and was followed down on both sides. A lower path, or another reaction altogether, may exist. Any barrier between the gas and the path's start wasn't searched for in DFT. Beside those counts, a second search from 22 new starts, with another learned potential, offered DFT one further path. The path that is given came from it. The lowest product was also sought by a second search, from new starts. DFT also relaxed an adsorbed form that an earlier search had met on this surface, for this step or another. That gave the adsorbed complex.", "clusters": "A value “on a cluster” is the slab's in HSE06-D3(BJ), plus the named method's less HSE06-D3(BJ)'s on H15Cl3Si6, which is cut from each structure around the reacting atoms, with H on its 10 cut bonds. A gas is its own cluster. Those runs are PySCF's, all-electron and scalar-relativistic (X2C), with density fitting and no counterpoise correction. The functionals are in x2c-TZVPPall with added diffuse functions, and the VV10 and rVV10 terms are evaluated on densities that were converged without them. CCSD(T) is on restricted Hartree–Fock orbitals in x2c-TZVPPall, with a frozen core, and without the empty natural orbitals that MP2 and HSE06 hardly fill. MP2 adds those orbitals and the step to x2c-QZVPPall with diffuse functions, without extrapolating. Whatever the cluster leaves out, such as most of a molecule's binding by dispersion, stays the hybrid's. As a test of the cut, the change from r²SCAN+rVV10 to HSE06-D3(BJ) in the barrier differs by 0.00 eV between cluster and slab, or 0% of that value. In six steps of deposition, ωB97M-V's values on a cluster lay a mean 0.07 eV (6%) from its values on the whole slab in our DFT code, mostly binding more, and 0.19 eV (25%) for one adsorption.", "zero_point_terms": "They are harmonic, from the vibrations of 11 atoms at and around the reacting bonds, with all the others held. DFT's are from central differences of 0.03 Å, which soften the turning of an X–H, so that a free H₂'s or HF's reads up to about 200i cm⁻¹. "}, "known_errors": ["Where 17 saddles from the same search were set against experiments, mostly for small molecules on silicon and metals, r²SCAN+rVV10's energy from the gas was off by 0.38 eV on average (70% of their mean size), and too low in 16. Against seven measured activation energies of eliminations from silanes, halodisilanes and germanes in the gas, r²SCAN+rVV10 with zero-point terms was off by 0.18 eV on average (8%), and missed our mark on the changes between like reactions (0.28 eV off, or about 100% of their mean size). On those molecules ωB97M-V (7%) and CCSD(T) (5%) met our marks. The highest step of one atom's removal didn't predict the measured activation energies of eight whole etches of Si and SiO₂, and missed our mark. Three of those, all by halogens or their atoms, had a stage for which no path to a stable product was found, and the other five were off by 0.8 eV on average (about 80%). These checks, and any counts of repeated searches, are from calculations in our DFT code, another code. The quickest 26 of 28 steps that were searched afresh in both codes had the same sort of outcome, though in one a search found only a part of the path. Their r²SCAN+rVV10 barriers and other energies differed by a mean 0.018 eV (under 2%), and by at most 0.05 eV but for two reaction energies (0.13 and 0.28 eV), whose searches probably found different products. The other 2 weren't compared.", "In a random 44 steps with a whole barrier, a harder search from another seed moved that by a mean 0.04 eV (3%), and lowered no highest saddle by over 0.05 eV, but in two it found only a barrier 0.3 or 0.5 eV (5 or 48%) higher. Of eight with a partial or stray path, it lowered one by 1.05 eV (75% of those barriers' mean). Of 11 with no barrier, it gave a saddle in one. ", "Energies are electronic ones, extrapolated to no smearing, with no zero-point, thermal or entropy terms and no spin–orbit coupling. They hold for this slab and coverage, and the slab's size wasn't varied for this case.", "A surface that earlier steps prepared may not be in its lowest form. ", "An earlier step can leave the site far uphill, by up to 4 eV on diamond and SiC and about 1 eV on H-ended (110) faces of Si and Ge. The next step can relieve that strain, which may then be half or more of its reaction energy."], "reacting_bonds": {"mechanism_searched": "The reacting Si atom gains Cl, and the Si atom from which it parts gains H.", "site_and_mechanism": "directly", "bonds_to_form": ["Si49–Cl87", "Si56–H88"], "bonds_to_break": ["Cl87–H88", "Si49–Si56"]}, "outcome": "One saddle was found on the path.", "values": [{"quantity": "barrier", "definition": "The energy of the saddle less that of the adsorbed complex. The path itself starts 0.05 eV above the latter, and no barrier between those two was calculated.", "eV": {"r²SCAN+rVV10": 1.64, "CCSD(T) on a cluster": 1.99, "HSE06-D3(BJ)": 1.79, "rev-vdW-DF2": 1.55, "RPBE": 1.83, "ωB97M-V on a cluster": 1.92}, "agreement": "The slab's 3 methods with dispersion span 0.24 eV, or 15% of r²SCAN+rVV10's value.", "zero_point_term_to_add_eV": {"r²SCAN+rVV10": -0.05}}, {"quantity": "saddle's energy from the gas", "definition": "The energy of the saddle less that of the reactants apart. It's negative where the saddle lies below the gas's level.", "eV": {"r²SCAN+rVV10": 1.39, "CCSD(T) on a cluster": 1.77, "HSE06-D3(BJ)": 1.53, "rev-vdW-DF2": 1.31, "RPBE": 1.86, "ωB97M-V on a cluster": 1.69}, "agreement": "The slab's 3 methods with dispersion agree on the sign, and span 0.22 eV, or 16% of r²SCAN+rVV10's value. RPBE, without dispersion, has the same sign as r²SCAN+rVV10.", "zero_point_term_to_add_eV": {"r²SCAN+rVV10": -0.02}}, {"quantity": "reverse barrier", "definition": "The energy of the saddle less that of the path's end.", "eV": {"r²SCAN+rVV10": 1.01, "CCSD(T) on a cluster": 1.26, "HSE06-D3(BJ)": 1.09, "rev-vdW-DF2": 0.89, "RPBE": 0.83, "ωB97M-V on a cluster": 1.28}, "agreement": "The slab's 3 methods with dispersion span 0.20 eV, or 20% of r²SCAN+rVV10's value.", "zero_point_term_to_add_eV": {"r²SCAN+rVV10": -0.09}}, {"quantity": "adsorption energy", "definition": "The energy of the adsorbed complex less that of the reactants apart. It's negative where the gas binds, before it reacts. Only places near the reacting sites were searched.", "eV": {"r²SCAN+rVV10": -0.25, "CCSD(T) on a cluster": -0.22, "HSE06-D3(BJ)": -0.26, "rev-vdW-DF2": -0.24, "RPBE": 0.03, "ωB97M-V on a cluster": -0.22}, "agreement": "The slab's 3 methods with dispersion agree on the sign, and span 0.02 eV, or 8% of r²SCAN+rVV10's value.", "zero_point_term_to_add_eV": {"r²SCAN+rVV10": 0.03}}, {"quantity": "reaction energy", "definition": "The energy of the path's end less that of the reactants apart. It's negative where the step releases energy. The product is the minimum in which this path ends, and may not be the lowest.", "eV": {"r²SCAN+rVV10": 0.38, "CCSD(T) on a cluster": 0.5, "HSE06-D3(BJ)": 0.44, "rev-vdW-DF2": 0.42, "RPBE": 1.02, "ωB97M-V on a cluster": 0.41}, "agreement": "The slab's 3 methods with dispersion agree on the sign, and span 0.06 eV, or 16% of r²SCAN+rVV10's value. RPBE, without dispersion, has the same sign as r²SCAN+rVV10.", "zero_point_term_to_add_eV": {"r²SCAN+rVV10": 0.08}}], "rate_constants": {"about": "log₁₀ of rates in s⁻¹ over one saddle at one site, by harmonic transition-state theory. Each takes its method's energies, and r²SCAN+rVV10's quantum vibrations of the atoms that the zero-point terms cover, with those under 50 cm⁻¹ raised to that. The spread is that of the methods with dispersion. It isn't the whole error, since tunnelling, other paths, anharmonic motion and the other atoms' entropy are left out. None is given where a barrier is too low for the theory, or from a molecule that the method binds by under 3kT. They haven't been checked against measurements, and aren't rates of growth or etching.", "tables": [{"of": "From the gas over the saddle. It's for a free site and an ideal gas at 1 Torr, and holds while adsorbed molecules mostly desorb again. None is given where they would mostly fill the site.", "rates": [{"celsius": 25, "log10_per_second": {"r²SCAN+rVV10": -20.6, "CCSD(T) on a cluster": -27.0, "HSE06-D3(BJ)": -23.0, "rev-vdW-DF2": -19.2, "RPBE": -28.5, "ωB97M-V on a cluster": -25.7}, "spread_in_decades": 7.8}, {"celsius": 250, "log10_per_second": {"r²SCAN+rVV10": -10.6, "CCSD(T) on a cluster": -14.3, "HSE06-D3(BJ)": -12.0, "rev-vdW-DF2": -9.9, "RPBE": -15.1, "ωB97M-V on a cluster": -13.6}, "spread_in_decades": 4.4}, {"celsius": 600, "log10_per_second": {"r²SCAN+rVV10": -5.2, "CCSD(T) on a cluster": -7.4, "HSE06-D3(BJ)": -6.0, "rev-vdW-DF2": -4.7, "RPBE": -7.9, "ωB97M-V on a cluster": -7.0}, "spread_in_decades": 2.7}]}, {"of": "From the adsorbed complex over the saddle. The molecule can desorb instead, so this doesn't rank gases by how readily they react.", "rates": [{"celsius": 25, "log10_per_second": {"r²SCAN+rVV10": -15.1, "CCSD(T) on a cluster": -21.0, "HSE06-D3(BJ)": -17.6, "rev-vdW-DF2": -13.7, "RPBE": null, "ωB97M-V on a cluster": -19.8}, "spread_in_decades": 7.3}, {"celsius": 250, "log10_per_second": {"r²SCAN+rVV10": -3.7, "CCSD(T) on a cluster": -7.0, "HSE06-D3(BJ)": -5.1, "rev-vdW-DF2": -2.9, "RPBE": null, "ωB97M-V on a cluster": -6.3}, "spread_in_decades": 4.1}]}, {"of": "Backwards from the path's end over the saddle.", "rates": [{"celsius": 25, "log10_per_second": {"r²SCAN+rVV10": -2.5, "CCSD(T) on a cluster": -6.9, "HSE06-D3(BJ)": -3.9, "rev-vdW-DF2": -0.6, "RPBE": 0.4, "ωB97M-V on a cluster": -7.2}, "spread_in_decades": 6.6}, {"celsius": 250, "log10_per_second": {"r²SCAN+rVV10": 4.3, "CCSD(T) on a cluster": 1.8, "HSE06-D3(BJ)": 3.5, "rev-vdW-DF2": 5.4, "RPBE": 6.0, "ωB97M-V on a cluster": 1.7}, "spread_in_decades": 3.7}, {"celsius": 600, "log10_per_second": {"r²SCAN+rVV10": 8.0, "CCSD(T) on a cluster": 6.5, "HSE06-D3(BJ)": 7.5, "rev-vdW-DF2": 8.6, "RPBE": 9.0, "ωB97M-V on a cluster": 6.4}, "spread_in_decades": 2.2}]}]}, "notes": ["A separate search over sites and conformers found no product of this equation alone that lies more than 0.05 eV below this path's."], "states": {"about": "All of these are r²SCAN+rVV10's, unless a key names another method. An atom's number is its place in the cell, and a bonded neighbour is any atom within about 1.3 times the sum of the covalent radii, which at a saddle can be a mere contact. Energies count from the surface before the step, with any arriving gas far away. An imaginary wavenumber is from DFT's curvature along a direction that the optimiser's model gave, so its size is roughly a lower limit. Stiff vibrations are the harmonic ones above 1300 cm⁻¹, of the atoms around the reacting bonds alone. A slab's gap and edges are those of the whole thin slab at its k-points, surface states and underside included, so they aren't the material's own. Those points omit Γ, so they can overstate even the slab's gap, and serve only to compare states. Where a molecule has no bound empty level, its LUMO is a state of its box. The dipole is the whole cell's, and is positive where its positive end is on top. Bader's charges are left out where their basins were doubtful, and on a slab with covalent bonds between like atoms, where their signs can mislead. Hirshfeld's are on another scale, and are usually several times smaller. ", "in_order": [{"state": "the surface before the step", "is": "a minimum", "lengths_Å": {"Si49–Si56": 2.36}, "stiff_vibrations_per_cm": [2158, 2194], "bonded_neighbours_Å": {"Si49": "Cl85 2.10, Cl84 2.10, Si56 2.36, Si46 2.44", "Si56": "H79 1.49, Si53 2.35, Si49 2.36, Si38 2.37"}, "hirshfeld_charges_e": {"Si49": 0.18, "Si56": 0.07}, "gap_eV": {"r²SCAN+rVV10": 2.03, "HSE06-D3(BJ)": 2.47}, "band_edges_from_the_vacuum_eV": {"r²SCAN+rVV10": {"highest_filled": -5.55, "lowest_empty": -3.52}, "HSE06-D3(BJ)": {"highest_filled": -5.81, "lowest_empty": -3.34}}, "dipole_e_Å": -0.19}, {"state": "the arriving gas", "is": "a molecule of HCl", "lengths_Å": {"Cl87–H88": 1.28}, "stiff_vibrations_per_cm": [2979], "bonded_neighbours_Å": {"Cl87": "H88 1.28", "H88": "Cl87 1.28"}, "hirshfeld_charges_e": {"Cl87": -0.11, "H88": 0.11}, "homo_lumo_gap_eV": {"r²SCAN+rVV10": 7.79, "HSE06-D3(BJ)": 8.3}}, {"state": "the adsorbed complex", "is": "a minimum off the path, the lowest that was found with the gas whole, which may lie at another site", "energy_eV": -0.25, "lengths_Å": {"Cl87–H88": 1.29, "H88–Cl84": 2.38, "Cl87–Cl84": 3.64}, "stiff_vibrations_per_cm": [2160, 2195, 2788], "bonded_neighbours_Å": {"Cl84": "Si49 2.13", "Cl87": "H88 1.29", "H88": "Cl87 1.29"}, "hirshfeld_charges_e": {"Cl84": -0.05, "Cl87": -0.1, "H88": 0.07}, "gap_eV": {"r²SCAN+rVV10": 2.03, "HSE06-D3(BJ)": 2.46}, "dipole_e_Å": -0.36}, {"state": "the path's start", "is": "a minimum", "energy_eV": -0.2, "lengths_Å": {"Si49–Cl87": 4.47, "Si56–H88": 3.94, "Cl87–H88": 1.29, "Si49–Si56": 2.36}}, {"state": "the saddle", "is": "a saddle", "energy_eV": 1.39, "lengths_Å": {"Si49–Cl87": 2.71, "Si56–H88": 1.71, "Cl87–H88": 1.77, "Si49–Si56": 2.73}, "angles_deg": {"H88–Cl87–Si49": 39, "Si56–Si49–Cl87": 76, "Cl87–H88–Si56": 149, "Si49–Si56–H88": 38}, "imaginary_wavenumber_per_cm": 661, "stiff_vibrations_per_cm": [1364, 2165, 2209], "bonded_neighbours_Å": {"Si49": "H88 1.74, H86 1.77, Cl84 2.08, Cl85 2.08, Cl87 2.71, Si46 2.53, Si56 2.73", "Si56": "H79 1.49, H88 1.71, Si53 2.33, Si38 2.34, Si49 2.73", "Cl87": "Si49 2.71", "H88": "Si56 1.71, Si49 1.74"}, "hirshfeld_charges_e": {"Si49": 0.24, "Si56": 0.11, "Cl87": -0.21, "H88": -0.03}, "gap_eV": {"r²SCAN+rVV10": 1.68, "HSE06-D3(BJ)": 2.12}, "dipole_e_Å": -0.56}, {"state": "the path's end", "is": "a minimum", "energy_eV": 0.38, "lengths_Å": {"Si49–Cl87": 2.14, "Si56–H88": 1.51, "Cl87–H88": 2.63, "Si49–Si56": 3.13}, "stiff_vibrations_per_cm": [2036, 2202, 2232], "bonded_neighbours_Å": {"Si49": "H88 1.78, H86 1.79, Cl85 2.07, Cl84 2.08, Cl87 2.14, Si46 2.65", "Si56": "H79 1.48, H88 1.51, Si53 2.30, Si38 2.32", "Cl87": "Si49 2.14", "H88": "Si56 1.51, Si49 1.78"}, "hirshfeld_charges_e": {"Si49": 0.25, "Si56": 0.14, "Cl87": -0.12, "H88": -0.09}, "gap_eV": {"r²SCAN+rVV10": 1.67, "HSE06-D3(BJ)": 2.11}, "dipole_e_Å": -0.36, "other_bonds_since_the_reactants": "Si49–H88 formed"}]}, "structures": {"about": "Positions in Å of the reacting groups and the atoms that hold them, with the vacuum along +z. The minima and saddles are r²SCAN+rVV10's. The slab is periodic in its plane, so two bonded atoms may be printed a cell apart.", "the path's start": "Si38 3.88 6.76 12.97; Si46 5.71 2.67 13.17; Si49 5.35 3.78 15.30; Si53 1.80 4.17 14.86; Si56 3.75 5.48 14.95; H79 3.70 6.40 16.13; Cl84 4.11 2.62 16.55; Cl85 6.86 3.78 16.80; H86 6.52 5.03 14.48; Cl87 5.82 6.82 18.55; H88 6.17 5.68 18.05", "the saddle": "Si38 3.86 6.78 12.90; Si46 5.68 2.75 13.24; Si49 5.56 3.81 15.54; Si53 1.82 4.08 14.80; Si56 3.59 5.58 14.90; H79 3.20 6.58 15.94; Cl84 4.15 2.91 16.77; Cl85 7.21 2.94 16.46; H86 6.63 5.02 14.81; Cl87 5.79 5.73 17.44; H88 4.96 5.40 15.90", "the path's end": "Si38 3.78 6.84 12.83; Si46 5.76 2.74 13.33; Si49 5.76 3.77 15.78; Si53 1.78 4.13 14.81; Si56 3.48 5.69 14.82; H79 3.44 6.59 15.99; Cl84 4.14 2.76 16.60; Cl85 7.36 2.73 16.59; H86 6.74 4.93 14.82; Cl87 5.77 5.34 17.23; H88 4.79 4.92 14.83"}, "run_times": ["search for the lowest product with the learned potential PET-MAD and D3(BJ), 2 runs (86 to 88 atoms): 197 to 235 s each on 16 vCPUs (AMD EPYC).", "relaxations with the learned potential PET-MAD and D3(BJ) (86 atoms): 115 s on 8 vCPUs (AMD EPYC).", "search for the step's paths with the learned potential PET-MAD and D3(BJ) (88 atoms): 2,404 s on 16 vCPUs (AMD EPYC).", "starts for a second search with the learned potential PET-MAD and D3(BJ) (88 atoms): 248 s on 8 vCPUs (AMD EPYC).", "searches for saddles and their ends with a learned potential, and not DFT (88 atoms): 54 s on one shared H100.", "single points on a second search's paths with the learned potential PET-MAD and D3(BJ) (88 atoms): 43 s on 4 vCPUs (AMD EPYC).", "first guesses at the step's saddles with the learned potential PET-MAD and D3(BJ) (88 atoms): 271 s on 16 vCPUs (AMD EPYC).", "relaxations with a learned potential, and not DFT (88 atoms): 19 s on one shared H100.", "checks of the proposed structures with the learned potential PET-MAD and D3(BJ) (88 atoms): 24 s on 8 vCPUs (AMD EPYC).", "single points of a molecule or a capped cluster in HSE06-D3(BJ), ωB97M-V, r²SCAN+rVV10, in a triple-zeta basis, in PySCF, 5 runs (2 to 24 atoms): 6 to 265 s each on 8 vCPUs (AMD EPYC).", "CCSD(T) of a molecule or a capped cluster in a triple-zeta basis, with MP2 in a quadruple-zeta one, in PySCF, 4 runs (22 to 24 atoms): 718 to 1,226 s each on 16 vCPUs (AMD EPYC, Intel Xeon).", "CCSD(T) of a molecule or a capped cluster in a triple-zeta basis, with MP2 in a quadruple-zeta one, in PySCF (2 atoms): 8 s on 8 vCPUs (AMD EPYC)."]}